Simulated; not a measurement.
{"defect": "interstitial H", "place": "10.9 Å from the electrode's outer plane at interface 1, in the monoclinic HfO₂", "stack": "monoclinic HfO₂(010) between TiN(001) electrodes with 7.5 more O per nm²", "series": ["Interstitial H, in a stack of monoclinic HfO₂(010) between TiN(001) electrodes with 7.5 more O per nm², by its depth", "Interstitials in the middle of the oxide, in a stack of monoclinic HfO₂(010) between TiN(001) electrodes with 7.5 more O per nm², by the element", "Interstitial H in the middle of the oxide, for monoclinic HfO₂ between electrodes, by the electrode"], "model": "The clean cell has 304 atoms and an area of 107 Å², with sides of 10.6 and 10.7 Å. It repeats the electrode and the oxide with no vacuum, so it's a shorted capacitor with two interfaces, whose outer planes of metal are 21.9 Å apart. The electrode is 5 atomic planes of rock-salt TiN(001). It's strained by +2.5% and −3.0% in the plane, to fit the oxide, which has r²SCAN's lattice. The oxide has 8 O atoms beyond its formula for each interface. From interface 1 to 2, its planes of 8 cations have 16, 16, 16, 16, 16, 16, 16 and 16 O atoms before, between and after them. The learned potential PET-MAD annealed its faces from 2200 K, with springs that kept the electrode whole and the layers from mixing. r²SCAN took the lowest of 3 such stacks, tried 14 local disturbances on it (none of the last round lowered it by over 0.06 eV), and relaxed its atoms and period. It is one model, and a real interface has many structures.", "method": "Plane-wave PAW DFT, with waves that fade out about a cutoff of 510 eV and end at 561, a shifted 2×2×1 k-mesh and 0.2 eV of Gaussian smearing, extrapolated to none. The meta-GGA r²SCAN and the screened hybrid HSE06 each relaxed all the atoms, and the meta-GGA LAK is a single point on r²SCAN's structures. Each functional's last run had a search for lower electronic states, and a free spin unless a note says otherwise. A hybrid gives the oxide the widest gap of these, and is the least suited to the metal. The learned potential PET-MAD relaxed 28 starts at this site. r²SCAN relaxed 3 of the resulting forms, and then the lowest with its ions moved as for a higher and a lower charge. HSE06 began from r²SCAN's lowest, from any near rival of another charge, and with those moves if a level lay near the Fermi level. Before r²SCAN's lowest form was chosen, another learned potential relaxed 64 distortions of the best so far, and r²SCAN relaxed 3 of the new forms that it gave. The lattice is the clean stack's. Every formation energy includes r²SCAN's step to a 4×4×1 mesh, which is −0.04 eV. The oxide's band edges are its bulk's in the same functional, lined up by the potential at its inner atoms. The cell is neutral, so any charge on the defect comes from the electrodes, whose Fermi level sets it. Every value is for this cell's 9.4 × 10¹³ defects per cm², with no correction to a lone defect. Inside the oxide that density favours smaller charges, lowers a positive defect's levels and raises a negative one's. No value has vibrations or temperature.", "known_errors": "Against 10 measured barriers for electrons, in stacks with stoichiometric interfaces, HSE06 was 1.34 eV off on average (42% of their size), mostly too low. That failed our check, as it did no better between like cases than predicting no change. Against 8 measured barriers for electrons, in stacks with oxidised interfaces, HSE06 was 0.80 eV off on average (25% of their size), mostly too low. That failed our check, as it did no better between like cases than predicting no change. A defect's shift of the barrier had the measured sign in 9 of 9 cases in HSE06, as a median over sites, though 7 of those medians were under 0.1 eV. No formation energy or size of a shift was checked. Where this model's barriers differ from a real gate's, a defect inside the oxide can take another charge there, and its energy differs by about its charge times that. In r²SCAN, doubling the cell's area (at one k-point) lowered the formation energies of charged defects inside the oxide by 0.07 to 0.21 eV in HfO₂ (four cases, averaging 3.5% of their mean size) and by 0.4 to 0.5 eV in SiO₂ (three, 23%). It moved two in amorphous Al₂O₃ by −0.1 and +0.7 eV, the second of which had rebuilt the small cell's glass, and two at an interface by up to 0.06 eV. A harder search, from other random starts, agreed within 0.02 eV in 22 of 23 sampled cases, and lowered one O vacancy in a glass by 1.4 eV (23%). Both used only PET-MAD. Further starts from another learned potential lowered 5 of 50 cases by over 0.1 eV, by a median of 0.4 eV (19%) and up to 4.8, and the method says whether this case had those. No search annealed, so a lower form can still be missed, above all in a glass.", "notes": ["Only places within 3 to 4 Å of one void were tried."], "conventions": "A formation energy exchanges atoms with H₂ molecules. Edges and peaks count from the Fermi level, and the near atoms' places from the defect, with z rising through the oxide from interface 1 to 2. The barrier runs from the Fermi level to the oxide's conduction edge, and HSE06's is for its own relaxed stack. The bands' shift fades towards a far electrode because the two are shorted. A peak is one in the density of Kohn–Sham states on the oxide's atoms near the defect, between −5 and +2.8 eV, and isn't a charge transition level. An orbital of both spins that lay wholly on those atoms would count as two states. The defect's charge state counts from the clean site, and is inferred from the count of electrons, the spin and the electrode's gain of Bader electrons, where those agree. Other charge states are given if they were found within 0.7 eV in r²SCAN, or 0.35 in HSE06. The electrode's gain is a tenth to four fifths of the charge, since the oxide's polarisation offsets part of it, and its outer layer can take part.", "formation_energy_eV": {"HSE06": 0.95, "LAK": 1.05, "r²SCAN": 0.89}, "inferred_charge_state": {"HSE06": "+1", "LAK": "+1", "r²SCAN": "+1"}, "electron_barrier_of_the_clean_interface_eV": {"HSE06": 2.16, "LAK": 2.04, "r²SCAN": 1.93}, "agreement_of_the_functionals": {"formation_energy": "the same sign in all, with a spread of 0.16 eV, or 17% of its mean size"}, "relaxed_structure": {"HSE06": {"bonds_angstrom": {"H305": {"O212": 0.97}}, "largest_move_of_a_host_atom_angstrom": {"within 5 Å": 0.24, "beyond": 0.07}, "near_atoms_angstrom": {"H305": [0.0, 0.0, 0.0], "O212": [-0.55, 0.29, 0.75], "O188": [0.23, 1.0, -1.63], "O192": [-1.06, -1.58, -1.28], "Hf204": [-0.74, 2.21, -0.26], "O195": [1.58, -1.58, -1.23], "Hf208": [-2.49, -0.75, 0.19], "O224": [1.95, 0.3, 1.72], "Hf228": [0.28, -0.8, 2.5], "O218": [-1.22, -2.04, 1.39], "O200": [-2.42, 1.03, -0.88], "O213": [1.44, -2.13, 1.27], "Hf180": [0.19, -0.7, -2.82], "Hf207": [2.9, -0.73, 0.23], "Hf202": [0.16, -3.0, -0.2], "O199": [2.87, 1.0, -0.88], "O216": [0.57, 2.94, 1.25]}}, "r²SCAN": {"bonds_angstrom": {"H305": {"O212": 0.98}}, "largest_move_of_a_host_atom_angstrom": {"within 5 Å": 0.23, "beyond": 0.07}}}, "other_minima_without_the_electronic_search": {"r²SCAN": [{"eV_higher": 0.03, "bonded_to": "one O"}, {"eV_higher": 0.08, "bonded_to": "one O"}, {"eV_higher": 1.11, "bonded_to": "three Hf"}]}, "electrons": {"HSE06": {"oxide_edges_nearest_the_defect_in_the_clean_stack_eV": {"valence": -3.52, "conduction": 2.16}, "those_edges_as_the_layer_of_defects_shifts_them_eV": {"valence": -3.89, "conduction": 1.79}, "peaks_that_it_adds_in_that_gap": "none found", "bader_electrons_gained_by_the_electrode": 0.37, "bader_charges": {"H305": 0.6, "O212": -1.33}, "their_changes_from_the_clean_stack": {"O212": 0.03}, "spin_on_the_near_atoms_muB": 0.0, "shift_of_the_oxide's_bands_eV_by_distance_from_that_interface": {"4 Å": -0.16, "7 Å": -0.29, "11 Å": -0.37, "15 Å": -0.31, "18 Å": -0.18}}, "LAK": {"oxide_edges_nearest_the_defect_in_the_clean_stack_eV": {"valence": -2.76, "conduction": 2.04}, "those_edges_as_the_layer_of_defects_shifts_them_eV": {"valence": -3.1, "conduction": 1.7}, "peaks_that_it_adds_in_that_gap": "none found", "bader_electrons_gained_by_the_electrode": 0.37, "bader_charges": {"H305": 0.59, "O212": -1.33}, "their_changes_from_the_clean_stack": {"O212": 0.04}, "spin_on_the_near_atoms_muB": 0.0, "shift_of_the_oxide's_bands_eV_by_distance_from_that_interface": {"4 Å": -0.13, "7 Å": -0.25, "11 Å": -0.34, "15 Å": -0.29, "18 Å": -0.15}}, "r²SCAN": {"oxide_edges_nearest_the_defect_in_the_clean_stack_eV": {"valence": -2.65, "conduction": 1.93}, "those_edges_as_the_layer_of_defects_shifts_them_eV": {"valence": -2.98, "conduction": 1.6}, "peaks_that_it_adds_in_that_gap": "none found", "bader_electrons_gained_by_the_electrode": 0.34, "bader_charges": {"H305": 0.59, "O212": -1.31}, "their_changes_from_the_clean_stack": {"O212": 0.03}, "spin_on_the_near_atoms_muB": 0.0, "shift_of_the_oxide's_bands_eV_by_distance_from_that_interface": {"4 Å": -0.13, "7 Å": -0.25, "11 Å": -0.33, "15 Å": -0.28, "18 Å": -0.15}}}, "run_times": ["search of the defect's forms with the learned potential PET-MAD (305 atoms): 216 s on 16 vCPUs (Intel Xeon).", "relaxation with r²SCAN (304 atoms): 142 s on 16 vCPUs (AMD EPYC).", "single point with r²SCAN, 4 runs (304 to 305 atoms): 328 to 1,291 s each on 32 vCPUs (AMD EPYC, Intel Xeon).", "relaxation with r²SCAN, 8 runs (305 atoms): 551 to 934 s each on 32 vCPUs (AMD EPYC, Intel Xeon).", "relaxations with a learned potential, and not DFT (305 atoms): 12 s on one shared H100.", "single point with HSE06, 3 runs (304 to 305 atoms): 364 to 545 s each on one H200.", "relaxation with HSE06, 2 runs (304 to 305 atoms): 57 to 63 s each on one H200.", "single point with LAK, 2 runs (304 to 305 atoms): 719 to 1,738 s each on 32 vCPUs (AMD EPYC, Intel Xeon)."]}